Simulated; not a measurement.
{"formula": "CsAlMo2O8", "space_group": "P-3m1", "property": "refractive index and optical absorption", "method": {"name": "r²SCAN by independent particles, moved to HSE06's gap, without excitons, local fields, phonons or spin–orbit coupling", "program": "dft", "known_error": "In our tests on 54 crystals with direct gaps over 1.2 eV, it missed the refractive index measured below the gap by 3% on average, while Abbe numbers were about a quarter too high, and absorption near the edge was often only half the measured."}, "notes": ["The onsets share the error of HSE06's gap. In our tests on 35 oxides of early transition metals to which it gave over 4 eV, HSE06's gap was always wider than the measured one, mostly an edge of absorption, by 1.0 eV on average.", "The remaining notes are on the crystal's structure and ground state.", "In a wide-gap oxide of Ti, V, Nb, Ta, Mo or W, the gap in r²SCAN is typically 0 to 15% below the measured edge of absorption, by our tests."], "structure": {"cell": {"a": 5.579, "c": 8.07}, "sites": [["Cs", "1a", 0, 0, 0], ["Al", "1b", 0, 0, 0.5], ["Mo", "2d", "1/3", "2/3", 0.2957], ["O", "2d", "1/3", "2/3", 0.0821], ["O", "6i", 0.1584, 0.8416, 0.3629]], "relaxed_in": "r²SCAN", "starting_structure": "a measured one from the Crystallography Open Database"}, "values": {"refractive_index_at_long_wavelengths": 1.81, "electronic_permittivity": 3.26, "refractive_index_at_589_nm": 1.84, "refractive_index_at_589_nm_by_polarisation": {"across c": 1.83, "along c": 1.86}, "birefringence_at_long_wavelengths": 0.03, "birefringence_at_589_nm": 0.031, "abbe_number": 31, "onset_of_direct_absorption_at_1_per_μm_eV": 5.59, "onset_above_band_gap_eV": 0.17, "onset_of_direct_absorption_at_10_per_μm_eV": 5.7, "direct_absorption_at_589_nm_per_μm": 0, "efficiency_of_an_ideal_solar_cell_0.5_μm_thick_by_direct_absorption_percent": 0.0}, "ground_state": {"method": "r²SCAN", "program": "dft", "energy_above_hull_meV_per_atom": 0, "magnetic_order": "none"}, "notes_on_the_results": {"notes": ["Every transition is moved up by 1.06 eV, which makes the least direct gap 5.42 eV, as in HSE06. That is also its band gap.", "The transition across r²SCAN's least direct gap, at Γ, is forbidden or nearly so: its Kane energy 2|p|²/m is under 0.01 eV. The first transition at that point whose mean Kane energy is 1 eV or more lies 0.50 eV higher.", "The polarisations' onsets lie close together: their spread, from where one reaches 1 per μm to where all do, is 0.05 eV.", "Up to 12 eV, the mean ε₂, smoothed, has 5 peaks, of which the lowest in energy and the most prominent are 5.0 at 6.3 eV, 4.0 at 8.3 eV, 3.5 at 10.4 eV and 3.6 at 11.6 eV."]}, "run_times": {"this_property": ["HSE06 single point with band energies (12 atoms, 36 k-points, bands at 4 k-points): 17 s on 16 vCPUs (AMD EPYC).", "r²SCAN single point with independent-particle optics, 2 runs (12 atoms, 100 k-points): 12 s (1 k-point for the optics, 34 empty bands) and 4.7 min (54 empty bands) on 4 vCPUs (AMD EPYC).", "Together these used 24 vCPU-minutes."]}}